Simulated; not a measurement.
{"series": "TiCpCl3* + Si* → TiCpCl2* + SiCl* (Cp is cyclopentadienyl, C5H5) on C54-TiSi₂(111)", "what_changes": "the layer that covers the face", "about": "These values are gathered from the members' own records, and the series may have further members that aren't given here. A pair of members is compared in the methods that have both. The methods disagree on it if two put it in opposite orders, each by more than any stated margin, and it's otherwise too close to tell if one is within that margin. Signs are counted likewise. A percentage is null where the mean size is within the margin. Agreement between methods doesn't show that they're right.", "quantities": [{"quantity": "the top above the reactants, in eV", "methods_and_checks": ["Plane-wave PAW DFT. rev-vdW-DF2 made the structures and vibrations, from starts that learned potentials proposed, and r²SCAN+rVV10, optB88-vdW and RPBE are single points on those structures. optB88-vdW is close kin to rev-vdW-DF2, so their agreement shows little. RPBE has no dispersion, so it binds large fragments too weakly, to the slab and to each other. A star marks what is adsorbed. Energies are electronic, with no zero-point energy unless they say so. PET-MAD ran with D3 dispersion. A covered cell keeps its whole layer, and no barrier to getting through that is counted. Against 15 barriers of small molecules on Ru, Rh, Ir and NiAl, derived from measurements (three are those of functionals that match molecular beams, one of them RPBE), the mean absolute error was 0.41 eV (46% of the mean size) in rev-vdW-DF2, 0.50 (55%) in r²SCAN+rVV10, 0.35 (39%) in optB88-vdW and 0.16 (18%) in RPBE. On average rev-vdW-DF2 put the 7 from the gas 0.56 eV (77%) too low, the 5 splittings on the surface 0.29 eV (31%) too low and the 3 recombinations 0.28 eV (22%) too high. In rev-vdW-DF2, 29 differences between them of over 0.2 eV (0.87 on average) were 58% off, and 86% had the right sign. So rev-vdW-DF2 missed our pass mark (0.2 eV and 25%, with differences under 50% off and 85% right in sign). RPBE met it. Trends between faces are barely tested. No measured case had a halogen, a precursor or a large ligand, or was on Mo or a silicide. That check is of clean faces. Among spectators only two values were checked, water's binding among O on Ru and CO's barrier to burning among O on Rh (with 0.44 of a layer, against the measured 0.5), and the mean absolute error was 0.18 eV (20% of the mean size) in rev-vdW-DF2, 0.33 (37%) in r²SCAN+rVV10, 0.18 (21%) in optB88-vdW and 0.27 (30%) in RPBE. These are too few for a pass."], "members": [{"member": "none", "note": "The saddle's mode hardly changes the reacting Ti–Cl or Cl–Si distance, so it's mainly another motion, such as a turn, a slide or an approach to the slab.", "rev-vdW-DF2": 0.46, "r²SCAN+rVV10": 0.41, "optB88-vdW": 0.64, "RPBE": 1.21}, {"member": "Si*, 16 in the cell, or 8.8 a nm²", "note": "Its own record lists doubts.", "r²SCAN+rVV10": 1.26, "optB88-vdW": 1.22, "RPBE": 1.93}]}]}